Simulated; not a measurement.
{"material": "amorphous Si₀.₇Ti₀.₃O₂ on monolayer MoS₂", "family": "amorphous insulators on monolayer channels", "design": {"channel": "MoS2", "host": "Si", "guest": "Ti", "share": 0.3, "nitrogen": 0}, "what": "one cell of amorphous Si₀.₇Ti₀.₃O₂", "formula": "Ti11O74Si26", "method": "Quenched from the melt with the learned potential PET-MAD, which also gave the vibrations, and relaxed with its cell in r²SCAN (our DFT code). The gap with vibrations is from one snapshot, so its difference from the gap at rest is noisy. A gap is at Γ. It passes over one filled level for every 20 anions, and up to as many empty ones that are spread over fewer than ten atoms. The optical permittivity is from r²SCAN in VASP.", "check_against_measurements": {"summary": "This method failed its check, against 20 barriers for holes by photoemission on MoS₂ and WS₂ of one or more layers. A change of insulator was 1.31 eV off (root mean square), where 0.5 was allowed and predicting no change gives 1.28. The values were 1.0 eV off, and the worst, one each of TiO₂ and ZnO, 2.5 eV. Three changes of channel on silica were 0.95 eV off, against 0.57. Six conduction edges by internal photoemission were from 0.4 eV too low to 1.4 eV too high. These figures are from before hydrogen was tethered to the anions in the melt. The channel's gap, which the barrier for electrons subtracts, is unchecked, as are the density, the permittivity and the bonds.", "properties": {}}, "caveats": ["By our own rule, a cell is partly crystallised if its cations' strongest Bragg peak is over half a perfect crystal's. Glassy ones have 0.15 to 0.4 of it, and some lie between.", "The hybrid's gaps of these glasses can miss those of real films by about 2 eV either way. Silica's is 9.9 eV against a measured 8.9 (Afanas'ev and Stesmans, 2000)."], "quench_ps": 13.8, "partly_crystallised": false, "density_g_cm3": 2.403, "optical_permittivity_zz": 2.515, "gap_ev": {"r2scan": 4.092, "hse06": 5.416, "dielectric_dependent_pbe0": 7.755, "dielectric_dependent_pbe0_with_vibrations": 7.017}, "cations": {"Si": {"anions_around": 4.0, "median_bond_angstrom": 1.62}, "Ti": {"anions_around": 4.364, "median_bond_angstrom": 1.821}}, "largest_force_left_ev_angstrom": 0.032, "structure_from_learned_potential": {"lattice_angstrom": [[11.904, 0.0, 0.0], [0.0, 11.904, 0.0], [0.0, 0.0, 11.904]], "sites_fractional": [["O", 0.6369, 0.9219, 0.647], ["Si", 0.8188, 0.7268, 0.4661], ["O", 0.9339, 0.0151, 0.341], ["O", 0.2295, 0.9326, 0.2226], ["Si", 0.9226, 0.5571, 0.0369], ["O", 0.9881, 0.3458, 0.8506], ["Si", 0.2244, 0.3839, 0.567], ["O", 0.0382, 0.4893, 0.0116], ["O", 0.6885, 0.0041, 0.4436], ["Si", 0.1551, 0.0904, 0.7508], ["O", 0.5384, 0.1185, 0.2192], ["O", 0.4492, 0.3139, 0.3092], ["O", 0.6699, 0.1328, 0.631], ["Ti", 0.9868, 0.5343, 0.5483], ["O", 0.6945, 0.6304, 0.7431], ["O", 0.9606, 0.2497, 0.2556], ["O", 0.0999, 0.7599, 0.7793], ["Ti", 0.5452, 0.7426, 0.3993], ["Si", 0.1666, 0.1536, 0.5021], ["O", 0.909, 0.5232, 0.6842], ["O", 0.1864, 0.0825, 0.6173], ["Si", 0.52, 0.9064, 0.7151], ["Si", 0.7194, 0.4432, 0.1319], ["O", 0.9574, 0.6795, 0.0821], ["Ti", 0.6329, 0.9998, 0.2978], ["O", 0.4368, 0.6537, 0.0959], ["O", 0.0353, 0.1938, 0.5049], ["O", 0.7317, 0.1502, 0.2748], ["Si", 0.0504, 0.8727, 0.8372], ["Si", 0.0746, 0.2428, 0.1797], ["O", 0.714, 0.3422, 0.0399], ["O", 0.455, 0.7402, 0.5219], ["O", 0.0735, 0.6568, 0.5841], ["O", 0.4169, 0.2697, 0.095], ["O", 0.926, 0.3972, 0.4944], ["Ti", 0.5939, 0.2642, 0.2918], ["O", 0.7237, 0.3913, 0.8097], ["Ti", 0.8696, 0.1519, 0.3304], ["O", 0.8544, 0.8126, 0.3659], ["Si", 0.7104, 0.012, 0.5776], ["O", 0.8888, 0.6124, 0.4573], ["Si", 0.2117, 0.0625, 0.2551], ["Si", 0.5473, 0.0486, 0.9294], ["O", 0.525, 0.7819, 0.7678], ["O", 0.8443, 0.9989, 0.6029], ["O", 0.2, 0.3636, 0.9161], ["O", 0.8465, 0.4928, 0.1315], ["Ti", 0.4587, 0.4282, 0.6783], ["Si", 0.5646, 0.6474, 0.0508], ["O", 0.3443, 0.4898, 0.204], ["O", 0.3253, 0.1245, 0.2138], ["O", 0.5905, 0.3664, 0.6255], ["O", 0.712, 0.9356, 0.1873], ["Si", 0.9562, 0.8828, 0.3117], ["O", 0.447, 0.0577, 0.024], ["O", 0.0311, 0.1447, 0.7654], ["O", 0.2432, 0.2653, 0.4986], ["O", 0.9275, 0.8951, 0.7778], ["O", 0.835, 0.1913, 0.8691], ["O", 0.5966, 0.1728, 0.9062], ["O", 0.3504, 0.4385, 0.5738], ["O", 0.5004, 0.9964, 0.8142], ["O", 0.8837, 0.2678, 0.6664], ["Si", 0.1192, 0.7655, 0.6435], ["O", 0.8186, 0.8411, 0.015], ["O", 0.1828, 0.3136, 0.224], ["Si", 0.3849, 0.6189, 0.2169], ["Si", 0.4322, 0.1385, 0.131], ["Si", 0.6983, 0.8764, 0.0644], ["O", 0.0433, 0.8743, 0.5986], ["O", 0.4155, 0.924, 0.6295], ["O", 0.5411, 0.8812, 0.3285], ["O", 0.1285, 0.4601, 0.5172], ["O", 0.0461, 0.2738, 0.0508], ["O", 0.6233, 0.7655, 0.0815], ["Si", 0.5679, 0.6551, 0.786], ["Ti", 0.2195, 0.8192, 0.3199], ["Si", 0.2589, 0.3069, 0.806], ["Ti", 0.7112, 0.2745, 0.905], ["O", 0.305, 0.869, 0.4344], ["O", 0.5627, 0.6274, 0.9182], ["O", 0.4856, 0.6365, 0.3083], ["O", 0.1089, 0.1104, 0.1823], ["O", 0.2521, 0.7783, 0.6237], ["O", 0.824, 0.2142, 0.4717], ["O", 0.8496, 0.5678, 0.9228], ["O", 0.4837, 0.5687, 0.7238], ["O", 0.6418, 0.9645, 0.9788], ["O", 0.3882, 0.3468, 0.7891], ["Si", 0.9311, 0.273, 0.5373], ["Si", 0.0701, 0.3695, 0.9576], ["Si", 0.9434, 0.8125, 0.0605], ["Ti", 0.684, 0.2646, 0.5633], ["O", 0.1912, 0.0826, 0.389], ["O", 0.9622, 0.8768, 0.1769], ["O", 0.6072, 0.2427, 0.439], ["O", 0.1887, 0.3471, 0.6957], ["O", 0.6324, 0.5441, 0.1066], ["O", 0.2468, 0.1703, 0.8133], ["Si", 0.9131, 0.8873, 0.6415], ["Si", 0.9358, 0.2354, 0.79], ["O", 0.2784, 0.6951, 0.2538], ["O", 0.6782, 0.3836, 0.2479], ["Si", 0.3552, 0.8282, 0.5538], ["O", 0.0727, 0.829, 0.3579], ["Ti", 0.3371, 0.3409, 0.2105], ["Ti", 0.7994, 0.527, 0.7849], ["O", 0.8405, 0.7843, 0.5892], ["O", 0.6847, 0.7078, 0.4462], ["O", 0.0336, 0.8573, 0.9699], ["O", 0.1439, 0.9702, 0.8119]]}, "structure_after_r2scan": {"lattice_angstrom": [[11.81, 0.179, 0.178], [0.179, 12.025, 0.097], [0.178, 0.097, 11.881]], "sites_fractional": [["O", 0.6329, 0.9179, 0.6406], ["Si", 0.8265, 0.7262, 0.4747], ["O", 0.9363, 0.0169, 0.336], ["O", 0.2251, 0.9295, 0.2241], ["Si", 0.915, 0.559, 0.0318], ["O", 0.9811, 0.3471, 0.8476], ["Si", 0.2291, 0.383, 0.5548], ["O", 0.0324, 0.4908, 0.0022], ["O", 0.697, 0.0105, 0.4418], ["Si", 0.1529, 0.0923, 0.7481], ["O", 0.5435, 0.1205, 0.2179], ["O", 0.4438, 0.3088, 0.3066], ["O", 0.6721, 0.1266, 0.6321], ["Ti", 0.9979, 0.5337, 0.5492], ["O", 0.6846, 0.6276, 0.7379], ["O", 0.9627, 0.251, 0.2569], ["O", 0.1173, 0.7627, 0.7929], ["Ti", 0.5571, 0.7395, 0.402], ["Si", 0.1625, 0.1528, 0.4985], ["O", 0.9005, 0.5172, 0.6792], ["O", 0.1849, 0.0821, 0.614], ["Si", 0.5156, 0.9058, 0.7143], ["Si", 0.7115, 0.4447, 0.1328], ["O", 0.9516, 0.6769, 0.0793], ["Ti", 0.6361, 0.0006, 0.2984], ["O", 0.4361, 0.6712, 0.1044], ["O", 0.0276, 0.1877, 0.5038], ["O", 0.7352, 0.1543, 0.2724], ["Si", 0.057, 0.8742, 0.8433], ["Si", 0.0773, 0.246, 0.176], ["O", 0.7011, 0.3422, 0.0459], ["O", 0.4645, 0.7437, 0.5242], ["O", 0.0785, 0.6397, 0.6196], ["O", 0.4147, 0.2687, 0.0948], ["O", 0.9422, 0.3987, 0.4975], ["Ti", 0.5937, 0.2633, 0.2923], ["O", 0.7171, 0.3951, 0.8153], ["Ti", 0.8707, 0.1545, 0.3312], ["O", 0.8508, 0.8226, 0.3798], ["Si", 0.7129, 0.0069, 0.5768], ["O", 0.913, 0.622, 0.4552], ["Si", 0.2124, 0.0597, 0.2533], ["Si", 0.5476, 0.0516, 0.9235], ["O", 0.5167, 0.7818, 0.7672], ["O", 0.8467, 0.987, 0.6036], ["O", 0.1946, 0.3636, 0.9052], ["O", 0.8396, 0.4907, 0.1264], ["Ti", 0.4579, 0.4291, 0.6738], ["Si", 0.5618, 0.6546, 0.0485], ["O", 0.3553, 0.4964, 0.2049], ["O", 0.3313, 0.1126, 0.2174], ["O", 0.5947, 0.3667, 0.6268], ["O", 0.7084, 0.9377, 0.1805], ["Si", 0.9552, 0.8833, 0.317], ["O", 0.4503, 0.0599, 0.0246], ["O", 0.0274, 0.1478, 0.7645], ["O", 0.2364, 0.2636, 0.4891], ["O", 0.9328, 0.889, 0.7836], ["O", 0.8303, 0.1955, 0.875], ["O", 0.5913, 0.1759, 0.8985], ["O", 0.3584, 0.4275, 0.5623], ["O", 0.5001, 0.9975, 0.8117], ["O", 0.8767, 0.2685, 0.6672], ["Si", 0.1273, 0.7533, 0.6565], ["O", 0.8245, 0.8468, 0.0132], ["O", 0.1838, 0.3167, 0.2164], ["Si", 0.39, 0.624, 0.2252], ["Si", 0.435, 0.1386, 0.1323], ["Si", 0.6992, 0.8797, 0.0575], ["O", 0.0488, 0.8579, 0.6039], ["O", 0.4082, 0.9233, 0.6326], ["O", 0.5524, 0.8811, 0.3373], ["O", 0.1436, 0.4708, 0.5009], ["O", 0.0438, 0.278, 0.0486], ["O", 0.627, 0.7685, 0.0695], ["Si", 0.5564, 0.6533, 0.7843], ["Ti", 0.2195, 0.8215, 0.3287], ["Si", 0.2549, 0.3067, 0.7948], ["Ti", 0.7025, 0.2783, 0.909], ["O", 0.3065, 0.8732, 0.4382], ["O", 0.5511, 0.6279, 0.918], ["O", 0.4927, 0.6391, 0.3125], ["O", 0.1159, 0.1151, 0.1764], ["O", 0.259, 0.7627, 0.6209], ["O", 0.8196, 0.2294, 0.4693], ["O", 0.8419, 0.5743, 0.9195], ["O", 0.4734, 0.5684, 0.7244], ["O", 0.6466, 0.9687, 0.9697], ["O", 0.3857, 0.3434, 0.7802], ["Si", 0.9281, 0.2761, 0.5382], ["Si", 0.0642, 0.3708, 0.951], ["Si", 0.9453, 0.8104, 0.0636], ["Ti", 0.6766, 0.2569, 0.5603], ["O", 0.1867, 0.0807, 0.3865], ["O", 0.9603, 0.8652, 0.1836], ["O", 0.5963, 0.2344, 0.4404], ["O", 0.1867, 0.3499, 0.6843], ["O", 0.6259, 0.5486, 0.1065], ["O", 0.2439, 0.1718, 0.8045], ["Si", 0.9169, 0.8766, 0.648], ["Si", 0.9294, 0.2386, 0.7906], ["O", 0.2789, 0.6938, 0.2703], ["O", 0.6718, 0.3873, 0.2529], ["Si", 0.3577, 0.8275, 0.5553], ["O", 0.0706, 0.8291, 0.3678], ["Ti", 0.3379, 0.349, 0.2076], ["Ti", 0.793, 0.5276, 0.7838], ["O", 0.8441, 0.7751, 0.6009], ["O", 0.6949, 0.6972, 0.4541], ["O", 0.0403, 0.8586, 0.9772], ["O", 0.1437, 0.9742, 0.8128]]}, "run_times": ["r²SCAN and HSE06 on the channel in our DFT code, 2 runs (3 to 12 atoms): 8 to 30 s each on 16 vCPUs (AMD EPYC, Intel Xeon).", "melt, quench and vibrations of the glass with PET-MAD, 6 runs (111 atoms): 951 to 2,157 s each on 4 vCPUs (AMD EPYC, Intel Xeon).", "r²SCAN relaxation of the glass in our DFT code, 6 runs (111 atoms): 108 to 285 s each on 16 vCPUs (AMD EPYC).", "levels of the glass in our DFT code, once with HSE06 and twice with dielectric-dependent PBE0, 6 runs (111 atoms): 272 to 908 s each on 16 vCPUs (AMD EPYC, Intel Xeon).", "melt and quench of the film with PET-MAD, 16 runs (132 atoms): 1,597 to 3,472 s each on 4 vCPUs (AMD EPYC).", "relaxation of the sheet on the film with PET-MAD and D3, 16 runs (168 atoms): 308 to 651 s each on 4 vCPUs (AMD EPYC).", "r²SCAN+rVV10 relaxation of the stack in our DFT code, 16 runs (168 atoms): 65 to 126 s each on 16 vCPUs (AMD EPYC)."]}